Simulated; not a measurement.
{"series": "Ions by the loss of CH3 from siloxanes, in the gas", "what_changes": "the molecule", "about": "These values are gathered from the members' own records, and the series may have further members that aren't given here. A pair of members is compared in the methods that have both. The methods disagree on it if two put it in opposite orders, each by more than any stated margin, and it's otherwise too close to tell if one is within that margin. Signs are counted likewise. A percentage is null where the mean size is within the margin. Agreement between methods doesn't show that they're right.", "quantities": [{"quantity": "the threshold at 0 K of dissociative attachment, with the electron on what is lost, in eV", "methods_and_checks": ["A threshold is the least energy that an electron has to bring for the parts at rest, with no barrier or resonance calculated, and a negative one means that the step gives out energy. Single points in PySCF, in a triple-zeta basis with diffuse functions (quadruple zeta for CCSD(T)), on ωB97X-D3(BJ) structures, with a shared spin–orbit shift and, unless the value is vertical, zero-point energy. A member may never have been made. Each ion has the lowest form that any start reached. Other isomers weren't searched for, and may lie lower. Thresholds of attachment aren't checked against measurements."], "members": [{"member": "e⁻ + TMDSO → CH3SiHOSiH(CH3)2 + CH3⁻", "ωB97M-V": 3.99, "PBE0-D3(BJ)": 3.89, "r²SCAN-D4": 3.78, "B2GP-PLYP-D3(BJ)": 3.92, "CCSD(T)": 3.91}, {"member": "e⁻ + (SiMe2OMe)2O → CH3OSi(CH3)OSi(CH3)2OCH3 + CH3⁻", "ωB97M-V": 4.1, "PBE0-D3(BJ)": 3.98, "r²SCAN-D4": 3.86, "B2GP-PLYP-D3(BJ)": 4.02}, {"member": "e⁻ + (SiMe2OMe)2O → CH3Si(O)(CH3)OSi(CH3)2OCH3 + CH3⁻", "ωB97M-V": 3.92, "PBE0-D3(BJ)": 3.92, "r²SCAN-D4": 3.75, "B2GP-PLYP-D3(BJ)": 3.99}, {"member": "e⁻ + SiMe2(OSiMe3)2 → (CH3)2SiOSi(CH3)2OSi(CH3)3 + CH3⁻", "ωB97M-V": 4.05, "PBE0-D3(BJ)": 3.92, "r²SCAN-D4": 3.8, "B2GP-PLYP-D3(BJ)": 3.96}, {"member": "e⁻ + SiMe2(OSiMe3)2 → (CH3)3SiOSi(CH3)OSi(CH3)3 + CH3⁻", "ωB97M-V": 4.11, "PBE0-D3(BJ)": 3.99, "r²SCAN-D4": 3.86, "B2GP-PLYP-D3(BJ)": 4.03}, {"member": "e⁻ + (SiMe2O)3 → C5H15O3Si3 (SMILES C[Si]1O[Si](C)(C)O[Si](C)(C)O1) + CH3⁻", "ωB97M-V": 4.12, "PBE0-D3(BJ)": 4.03, "r²SCAN-D4": 3.9, "B2GP-PLYP-D3(BJ)": 4.06}, {"member": "e⁻ + TMCTS → C3H13O4Si4 (SMILES C[SiH]1O[SiH]O[SiH](C)O[SiH](C)O1) + CH3⁻", "ωB97M-V": 4.08, "PBE0-D3(BJ)": 3.98, "r²SCAN-D4": 3.87, "B2GP-PLYP-D3(BJ)": 4.01}, {"member": "e⁻ + OMCTS → C7H21O4Si4 (SMILES C[Si]1O[Si](C)(C)O[Si](C)(C)O[Si](C)(C)O1) + CH3⁻", "ωB97M-V": 4.15, "PBE0-D3(BJ)": 4.04, "r²SCAN-D4": 3.91, "B2GP-PLYP-D3(BJ)": 4.07}], "agreement": {"margin": 0.05, "all methods": {"on_each_member's_sign": {"agree": 8, "disagree": 0}, "on_each_pair's_order": {"agree": 10, "disagree": 1, "too_close_to_tell": 17}}, "PBE0-D3(BJ) against ωB97M-V": {"on_each_member's_sign": {"agree": 8, "disagree": 0}, "on_each_pair's_order": {"agree": 14, "disagree": 0, "too_close_to_tell": 14}, "mean_difference": -0.0963, "mean_absolute_difference_as_percent_of_the_mean_size": 2.4, "mean_absolute_difference_in_changes_between_members_as_percent_of_their_mean_size": 45.9}, "r²SCAN-D4 against ωB97M-V": {"on_each_member's_sign": {"agree": 8, "disagree": 0}, "on_each_pair's_order": {"agree": 13, "disagree": 0, "too_close_to_tell": 15}, "mean_difference": -0.224, "mean_absolute_difference_as_percent_of_the_mean_size": 5.5, "mean_absolute_difference_in_changes_between_members_as_percent_of_their_mean_size": 35.4}, "B2GP-PLYP-D3(BJ) against ωB97M-V": {"on_each_member's_sign": {"agree": 8, "disagree": 0}, "on_each_pair's_order": {"agree": 11, "disagree": 1, "too_close_to_tell": 16}, "mean_difference": -0.0575, "mean_absolute_difference_as_percent_of_the_mean_size": 1.8, "mean_absolute_difference_in_changes_between_members_as_percent_of_their_mean_size": 51.2}}}, {"quantity": "the threshold at 0 K of dissociative ionisation, in eV", "methods_and_checks": ["A threshold is the least energy that an electron has to bring for the parts at rest, with no barrier or resonance calculated, and a negative one means that the step gives out energy. Single points in PySCF, in a triple-zeta basis with diffuse functions (quadruple zeta for CCSD(T)), on ωB97X-D3(BJ) structures, with a shared spin–orbit shift and, unless the value is vertical, zero-point energy. A member may never have been made. Each ion has the lowest form that any start reached. Other isomers weren't searched for, and may lie lower. The check that follows covers only the members that are marked as within it. On 16 measured thresholds of dissociative ionisation (of halomethanes, three hydrides and three carbonyls), ωB97M-V is off by a mean of 0.25 eV (2.1%), which passes the limit of 3% that was set beforehand, as do its trends."], "members": [{"member": "e⁻ + TMDSO → CH3SiHOSiH(CH3)2⁺ (rearranged) + CH3 + 2 e⁻", "note": "CH3SiHOSiH(CH3)2⁺ has 1 new Si–Si contact at a bonding distance (2.43 Å). So this value isn't comparable with an intact ion's.", "ωB97M-V": 10.08, "PBE0-D3(BJ)": 9.95, "r²SCAN-D4": 9.85, "B2GP-PLYP-D3(BJ)": 10.06, "CCSD(T)": 10.18}, {"member": "e⁻ + (SiMe2OMe)2O → CH3OSi(CH3)OSi(CH3)2OCH3⁺ (rearranged) + CH3 + 2 e⁻", "note": "CH3OSi(CH3)OSi(CH3)2OCH3⁺ has 1 new Si–Si contact at a bonding distance (2.55 Å) and 1 new Si–O contact at a bonding distance (1.79 Å). So this value isn't comparable with an intact ion's.", "ωB97M-V": 8.77, "PBE0-D3(BJ)": 8.7, "r²SCAN-D4": 8.62, "B2GP-PLYP-D3(BJ)": 8.7}, {"member": "e⁻ + (SiMe2OMe)2O → CH3Si(O)(CH3)OSi(CH3)2OCH3⁺ (rearranged) + CH3 + 2 e⁻", "note": "CH3Si(O)(CH3)OSi(CH3)2OCH3⁺ has 1 stretched or broken Si–C bond (2.73 Å), 1 new O–Si contact at a bonding distance (1.79 Å), 1 new Si–Si contact at a bonding distance (2.55 Å) and 1 new C–O contact at a bonding distance (1.43 Å). So this value isn't comparable with an intact ion's.", "ωB97M-V": 8.78, "PBE0-D3(BJ)": 8.7, "r²SCAN-D4": 8.62, "B2GP-PLYP-D3(BJ)": 8.7}, {"member": "e⁻ + SiMe2(OSiMe3)2 → (CH3)2SiOSi(CH3)2OSi(CH3)3⁺ + CH3 + 2 e⁻", "ωB97M-V": 9.52, "PBE0-D3(BJ)": 9.44, "r²SCAN-D4": 9.33, "B2GP-PLYP-D3(BJ)": 9.48}, {"member": "e⁻ + SiMe2(OSiMe3)2 → (CH3)3SiOSi(CH3)OSi(CH3)3⁺ + CH3 + 2 e⁻", "ωB97M-V": 9.53, "PBE0-D3(BJ)": 9.45, "r²SCAN-D4": 9.35, "B2GP-PLYP-D3(BJ)": 9.44}, {"member": "e⁻ + TMCTS → C3H13O4Si4⁺ (from the SMILES C[SiH]1O[SiH]O[SiH](C)O[SiH](C)O1) (rearranged) + CH3 + 2 e⁻", "note": "C3H13O4Si4⁺ (from the SMILES C[SiH]1O[SiH]O[SiH](C)O[SiH](C)O1) has 1 new Si–Si contact at a bonding distance (2.49 Å) and 1 new Si–O contact at a bonding distance (1.78 Å). So this value isn't comparable with an intact ion's.", "ωB97M-V": 9.53, "PBE0-D3(BJ)": 9.47, "r²SCAN-D4": 9.42, "B2GP-PLYP-D3(BJ)": 9.49}, {"member": "e⁻ + OMCTS → C7H21O4Si4⁺ (from the SMILES C[Si]1O[Si](C)(C)O[Si](C)(C)O[Si](C)(C)O1) + CH3 + 2 e⁻", "ωB97M-V": 9.6, "PBE0-D3(BJ)": 9.53, "r²SCAN-D4": 9.41, "B2GP-PLYP-D3(BJ)": 9.51}], "agreement": {"margin": 0.05, "all methods": {"on_each_member's_sign": {"agree": 7, "disagree": 0}, "on_each_pair's_order": {"agree": 15, "disagree": 0, "too_close_to_tell": 6}}, "PBE0-D3(BJ) against ωB97M-V": {"on_each_member's_sign": {"agree": 7, "disagree": 0}, "on_each_pair's_order": {"agree": 17, "disagree": 0, "too_close_to_tell": 4}, "mean_difference": -0.0814, "mean_absolute_difference_as_percent_of_the_mean_size": 0.9, "mean_absolute_difference_in_changes_between_members_as_percent_of_their_mean_size": 4.3}, "r²SCAN-D4 against ωB97M-V": {"on_each_member's_sign": {"agree": 7, "disagree": 0}, "on_each_pair's_order": {"agree": 16, "disagree": 0, "too_close_to_tell": 5}, "mean_difference": -0.173, "mean_absolute_difference_as_percent_of_the_mean_size": 1.8, "mean_absolute_difference_in_changes_between_members_as_percent_of_their_mean_size": 8.4}, "B2GP-PLYP-D3(BJ) against ωB97M-V": {"on_each_member's_sign": {"agree": 7, "disagree": 0}, "on_each_pair's_order": {"agree": 15, "disagree": 0, "too_close_to_tell": 6}, "mean_difference": -0.0614, "mean_absolute_difference_as_percent_of_the_mean_size": 0.7, "mean_absolute_difference_in_changes_between_members_as_percent_of_their_mean_size": 6.3}}}, {"quantity": "the threshold at 0 K of dissociative attachment, with the electron on what remains, in eV", "methods_and_checks": ["A threshold is the least energy that an electron has to bring for the parts at rest, with no barrier or resonance calculated, and a negative one means that the step gives out energy. Single points in PySCF, in a triple-zeta basis with diffuse functions (quadruple zeta for CCSD(T)), on ωB97X-D3(BJ) structures, with a shared spin–orbit shift and, unless the value is vertical, zero-point energy. A member may never have been made. Each ion has the lowest form that any start reached. Other isomers weren't searched for, and may lie lower. Thresholds of attachment aren't checked against measurements."], "members": [{"member": "e⁻ + TMDSO → CH3SiHOSiH(CH3)2⁻ + CH3", "ωB97M-V": 2.79, "PBE0-D3(BJ)": 2.79, "r²SCAN-D4": 2.66, "B2GP-PLYP-D3(BJ)": 2.83, "CCSD(T)": 2.77}, {"member": "e⁻ + (SiMe2OMe)2O → CH3OSi(CH3)OSi(CH3)2OCH3⁻ + CH3", "ωB97M-V": 2.77, "PBE0-D3(BJ)": 2.77, "r²SCAN-D4": 2.65, "B2GP-PLYP-D3(BJ)": 2.8}, {"member": "e⁻ + (SiMe2OMe)2O → CH3Si(O)(CH3)OSi(CH3)2OCH3⁻ + CH3", "ωB97M-V": 0.61, "PBE0-D3(BJ)": 0.63, "r²SCAN-D4": 0.37, "B2GP-PLYP-D3(BJ)": 0.52}, {"member": "e⁻ + SiMe2(OSiMe3)2 → (CH3)2SiOSi(CH3)2OSi(CH3)3⁻ (rearranged) + CH3", "note": "(CH3)2SiOSi(CH3)2OSi(CH3)3⁻ has 1 new Si–Si contact at a bonding distance (2.35 Å). So this value isn't comparable with an intact ion's.", "ωB97M-V": 2.97, "PBE0-D3(BJ)": 2.84, "r²SCAN-D4": 2.72, "B2GP-PLYP-D3(BJ)": 2.92}, {"member": "e⁻ + SiMe2(OSiMe3)2 → (CH3)3SiOSi(CH3)OSi(CH3)3⁻ + CH3", "ωB97M-V": 2.8, "PBE0-D3(BJ)": 2.83, "r²SCAN-D4": 2.68, "B2GP-PLYP-D3(BJ)": 2.81}, {"member": "e⁻ + TMCTS → C3H13O4Si4⁻ (from the SMILES C[SiH]1O[SiH]O[SiH](C)O[SiH](C)O1) + CH3", "ωB97M-V": 2.42, "PBE0-D3(BJ)": 2.44, "r²SCAN-D4": 2.32, "B2GP-PLYP-D3(BJ)": 2.49}, {"member": "e⁻ + OMCTS → C7H21O4Si4⁻ (from the SMILES C[Si]1O[Si](C)(C)O[Si](C)(C)O[Si](C)(C)O1) + CH3", "ωB97M-V": 2.67, "PBE0-D3(BJ)": 2.7, "r²SCAN-D4": 2.56, "B2GP-PLYP-D3(BJ)": 2.69}], "agreement": {"margin": 0.05, "all methods": {"on_each_member's_sign": {"agree": 7, "disagree": 0}, "on_each_pair's_order": {"agree": 16, "disagree": 0, "too_close_to_tell": 5}}, "PBE0-D3(BJ) against ωB97M-V": {"on_each_member's_sign": {"agree": 7, "disagree": 0}, "on_each_pair's_order": {"agree": 16, "disagree": 0, "too_close_to_tell": 5}, "mean_difference": -0.00429, "mean_absolute_difference_as_percent_of_the_mean_size": 1.4, "mean_absolute_difference_in_changes_between_members_as_percent_of_their_mean_size": 7.0}, "r²SCAN-D4 against ωB97M-V": {"on_each_member's_sign": {"agree": 7, "disagree": 0}, "on_each_pair's_order": {"agree": 17, "disagree": 0, "too_close_to_tell": 4}, "mean_difference": -0.153, "mean_absolute_difference_as_percent_of_the_mean_size": 6.3, "mean_absolute_difference_in_changes_between_members_as_percent_of_their_mean_size": 9.0}, "B2GP-PLYP-D3(BJ) against ωB97M-V": {"on_each_member's_sign": {"agree": 7, "disagree": 0}, "on_each_pair's_order": {"agree": 18, "disagree": 0, "too_close_to_tell": 3}, "mean_difference": 0.00429, "mean_absolute_difference_as_percent_of_the_mean_size": 1.8, "mean_absolute_difference_in_changes_between_members_as_percent_of_their_mean_size": 8.5}}}]}